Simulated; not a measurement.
{"formula": "La3BeAlS7", "space_group": "P6_3", "property": "point defect", "of": {"defect": "La on Al's site"}, "method": {"name": "HSE06 supercell at one k-point, with the atoms held where r²SCAN left them after a search in PBEsol, and corrected for its size", "program": "VASP 6.6.1, with our DFT code for the band gap and the permittivities, and pydefect 0.10.1 for the correction"}, "notes": ["Charges from +2 to −4 were calculated, in a supercell of 48 atoms whose images lie 10.2 Å apart. There, at one mean-value k-point, away from Γ, VASP relaxed 26 defect structures with PBEsol, and then, with r²SCAN, the best at each charge that the defect held. A relaxation stops, often at its first step in the second functional, once it is predicted to gain under 4 meV more in the first or 8 meV in the second, and that gain is counted. One that runs out of steps may have up to 50 meV left. The size correction (after Kumagai and Oba) uses a static permittivity of 16.6 to 19.7 by axis.", "VASP then ran HSE06 on four of the defect's structures and on the perfect cell, with the atoms held. Those are the states that were stable in r²SCAN or might become so, with any other spin that lay lowest in PBEsol but that neither of the two could hold, and the hybrid hasn't tested any other charge. The valence-band top is the perfect cell's highest level, moved by r²SCAN's step from its k-point to the true top, and the gap of 3.0 eV is HSE06's by our DFT code.", "Where La has a partly filled d or f shell, its levels are less sure, since its structures and spins come from semilocal functionals, and a hybrid too can misplace such a shell. Much of the conduction-band bottom lies on La, whose 4f levels r²SCAN misplaces, so the defect's levels are less sure than usual.", "An electron that might trap itself beside it wasn't sought. This La has its usual valence at a charge of 0, so at −2 the last electrons may be trapped on the host's atoms beside it. Only the nearest neighbours are listed, so longer bonds may be left out.", "The remaining notes are on the crystal's structure and ground state.", "The gap in r²SCAN is typically 20 to 30% too narrow, by our tests."], "caution": "Some of these results are doubtful; see the notes after them.", "values": {"host_band_gap_eV": 3.01, "stable_charges": [0, -2], "transition_levels": [{"charges": "0/-2", "above_valence_band_eV": 2.67, "below_conduction_band_eV": 0.33}]}, "structure": {"cell": {"a": 10.198, "c": 5.989}, "sites": [["La", "6c", 0.1411, 0.3916, 0], ["Be", "2b", "1/3", "2/3", 0.4126], ["Al", "2a", 0, 0, 0.2956], ["S", "2b", "1/3", "2/3", 0.7633], ["S", "6c", 0.0785, 0.2153, 0.5527], ["S", "6c", 0.1125, 0.5925, 0.2845]], "relaxed_in": "r²SCAN", "starting_structure": "a calculated one from the Materials Project"}, "ground_state": {"method": "r²SCAN", "program": "our DFT code", "energy_above_hull_meV_per_atom": 66, "magnetic_order": "none"}, "notes_on_the_results": {"notes": ["As the Fermi level rises through the gap, the defect's charge goes from 0 to −2. (0/−2) lies 2.67 eV above the valence-band top and 0.33 eV below the conduction-band bottom. It takes more than one electron at once (negative U), and there the charge −1 lies 0.19 eV higher. No positive state was found to be stable in the gap.", "Counting from the valence-band top, the study from r²SCAN's energies, in the same gap, has (0/−2) at 2.65 eV.", "At a charge of 0, it has 6 S at 2.74 Å and 2 Al at 3.12 to 3.16 Å, where Al had 6 S at 2.41 to 2.46 Å and 2 Al at 2.99 Å. At a charge of −2, it has 6 S at 2.75 to 2.89 Å and 2 Al at 2.92 to 3.30 Å, where Al had 6 S at 2.41 to 2.46 Å and 2 Al at 2.99 Å, and lies 0.4 Å off the site.", "HSE06 often makes so wide a gap too narrow, by a few tenths of an eV or, in the widest, by over 2 eV, so levels may lie further from one edge or both than is given, and one just inside the true gap may be missed.", "The remaining notes are on the crystal's structure and ground state.", "The crystal lies 66 meV per atom above another structure of this formula, one from the Materials Project in space group P6_3 too but with its atoms arranged differently."], "on_the_method": {"known_error": "This sort of defect wasn't checked systematically, but donors' levels deeper than 0.1 eV were 0.3 eV from measured ones on average, and anion vacancies' 0.5 eV."}}, "run_times": {"this_property": ["Our DFT code, r²SCAN single point (24 atoms, 36 k-points): 31 s on 4 vCPUs (Intel Xeon).", "Our DFT code, HSE06 single point with band energies (24 atoms, 36 k-points, bands at 2 k-points): 1.7 min on 32 vCPUs (AMD EPYC).", "Our DFT code, r²SCAN single point with band energies (24 atoms, 45 k-points, bands at 4 k-points): 39 s on 4 vCPUs (Intel Xeon).", "Our DFT code, r²SCAN DFPT Γ-point phonons, permittivity and Born charges with their ground state (24 atoms, 45 k-points, further k-points of its own for the field's response): 2.8 min on 16 vCPUs (Intel Xeon).", "pydefect, finite-size charge corrections, 35 runs: 1 to 4 s each on 4 vCPUs, summing to 77 s.", "Its runs, timed or not, include those on the perfect crystal, and the semilocal search for the defect's structures."]}}